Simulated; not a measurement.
{"formula": "TaNiIr", "space_group": "P6_3/mmc", "property": "optical response and colour of a metal", "method": {"name": "r²SCAN", "program": "dft", "known_error": "In our tests on 21 metals, its reflectance near 633 nm missed the measured one by 4 percentage points in the median, but by 19 to 28 in copper, TiN and AuAl₂, and in an earlier test by 38 in VN."}, "notes": ["The spectrum is that of independent particles, without local fields or spin–orbit coupling. The free electrons' damping isn't calculated, but taken as 0.1 eV. The transitions between bands are smeared by 0.1 eV, and their lifetimes, which would smooth peaks and dips, are left out.", "A reflectance is a flat surface's at normal incidence, and the colour is that of its mirror reflection in daylight. They and ε are means over polarisations. The film is free-standing and has that mean ε, and the sunlight is AM1.5G. The sphere is far smaller than the wavelength, and a value for a range is a mean over photon energy. The dip is the lowest clear local minimum from 390 to 750 nm, and its place is only rough.", "The lowest plasmon is taken as the first energy at which ε₁ rises through zero with an ε₂ under 2, or under 5 if that zero is sharp. The strongest peak of energy loss can lie far higher. Over 8 eV ε₁ often grazes zero, so the plasmon can be many eV wide, and another zero could have counted. Its energy hasn't been tested against measurement."], "values": {"unscreened_plasma_energy_of_free_electrons_eV": 2.97, "least_unscreened_plasma_energy_over_polarisations_eV": 2.54, "polarisation_of_plasmon_and_onset": "along c", "lowest_plasmon_eV": 10.95, "interband_onset_eV": null, "reflectance_percent": {"450 nm": 54, "550 nm": 44, "633 nm": 48, "650 nm": 49}, "permittivity_at_633_nm": {"ε1": 7.3, "ε2": 18}, "dip_in_reflectance": {"wavelength_nm": 580, "reflectance_percent": 42}, "interband_ε2": {"0.5 eV": 44, "0.75 eV": 44, "1 eV": 33, "1.25 eV": 34, "1.5 eV": 28, "2 eV": 17, "3 eV": 25, "5 eV": 13}, "colour_CIELAB": {"L*": 73, "a*": 3, "b*": -9, "C*": 9}, "sunlight_absorbed_by_an_opaque_piece_percent": 46, "daylight_through_a_10_nm_film_percent": 26, "width_of_hyperbolic_range_eV": 0.0, "absorption_of_a_small_sphere_in_water_um2_per_um3": {"400 to 700 nm": 7.7, "700 to 1350 nm": 4.3}, "mean_interband_ε2_from_800_to_2500_nm": 37}, "structure": {"cell": {"a": 4.248, "c": 5.357}, "sites": [["Ta", "2c", "1/3", "2/3", 0.25], ["Ni", "2d", "1/3", "2/3", 0.75], ["Ir", "2a", 0, 0, 0]], "relaxed_in": "r²SCAN", "starting_structure": "a calculated one from the Alexandria database"}, "ground_state": {"method": "r²SCAN", "program": "dft", "energy_above_hull_meV_per_atom": 33, "magnetic_order": "none"}, "notes_on_the_results": {"notes": ["The free electrons' plasma energy is 2.97 eV (2.5 across c and 3.7 along c). The plasmon is given for light polarised along c, where the crystal conducts best. That polarisation's ε₁ first rises through zero at 1.16 eV, but with an ε₂ of 23 that is too damped to count as a plasmon. The lowest zero that is sharp, or has little loss, is the plasmon at 10.95 eV.", "Up to 8 eV, the mean ε₂ of the transitions between bands has local peaks of 29 at 2.7 eV and 32 at 3.8 eV. For light polarised along c, the ε₂ of the transitions between bands is already over 1 at 0.3 eV, the lowest energy that is looked at, so no onset is given. A clear window, in which it stays under 1 just above the plasmon, is looked for only where the plasmon lies under 5 eV.", "At 633 nm, depending on the polarisation, it reflects 49% across c and 46% along c, a contrast of 3 points.", "Between 0.5 and 5 eV, a small sphere of it in water absorbs with its most prominent peak at 2.04 eV, where its cross-section for each volume is 9.3 μm² per μm³ and ε is 5.9 + 15i for the polarisation that absorbs most. By 5 eV that cross-section has risen further, to 40. The sphere's plasmon needs ε₁ near −3.5 and a small ε₂.", "From 0.32 eV to 1.15 eV, ε₁ is negative for one polarisation and positive for another, and that is the widest of several such stretches. But to count as hyperbolic it has to be larger in size than ε₂ in both, and no such range is 0.05 eV wide. Within that stretch it comes nearest at 0.42 eV, where ε is 18 + 46i across c and −28 + 75i along c."]}, "run_times": {"this_property": ["r²SCAN single point with independent-particle optics (6 atoms, 800 k-points, 106 bands, k·p interpolation between the k-points): 76 s on 4 vCPUs (AMD EPYC)."]}}